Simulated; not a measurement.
{"formula": "GdPd3", "space_group": "Pm-3m", "property": "relaxed structure and ground state", "method": {"name": "HSEsol", "program": "dft", "in_general": "The crystal is relaxed with density functional theory in a plane-wave PAW code, using HSEsol, a hybrid of PBEsol with a quarter of exact exchange at short range, with spin. DFT starts from a learned potential's guess (PET-MAD or PET-OMat) where that lies near the starting structure, and from the starting structure too where the guess goes far. A few collinear magnetic orders are tried wherever a moment survives, and the relaxation keeps the starting symmetry unless such an order lowers it. All this is at 0 K, for perfectly ordered crystals, without zero-point energy, spin–orbit coupling, a Hubbard U or long-range dispersion forces. Here r²SCAN relaxes each crystal first and searches its magnetic orders. HSEsol then relaxes it again on a coarser k-mesh, and its energy is corrected to the usual mesh by the change that r²SCAN shows between the two. In HSE06, where we tested it, that leaves an error of about 2 meV per atom in an insulator, and up to 20 in a metal. Where both functionals give a crystal no moments and a gap of over 0.15 eV, and r²SCAN shows that the coarser mesh displaces its structure, that is corrected in the same way.", "caveats": ["HSEsol keeps HSE06's screening length, which HSE06's authors chose partly by its agreement with 13 solids' measured band gaps."]}, "notes": ["HSEsol began from r²SCAN's result, and ran on a coarser k-mesh. Its energy is corrected to the usual mesh by the change that r²SCAN shows between the two, which in a metal leaves it uncertain by 5 to 20 meV per atom."], "values": {"volume_Å3_per_atom": 16.88, "density_g_per_cm3": 11.72, "formation_energy_eV_per_atom": -0.996, "band_gap_eV": 0.0, "magnetic_order": "ferromagnetic", "net_spin_moment_μB_per_formula_unit": 7.08, "largest_atomic_spin_moment_μB": 7.02}, "structure": {"cell": {"a": 4.072}, "sites": [["Gd", "1a", 0, 0, 0], ["Pd", "3c", 0, 0.5, 0.5]], "relaxed_in": "HSEsol", "starting_structure": "a measured one from the Crystallography Open Database", "before_relaxation": {"space_group": "Pm-3m", "cell": {"a": 4.08}, "sites": [["Gd", "1a", 0, 0, 0], ["Pd", "3c", 0, 0.5, 0.5]]}}, "measured": ["Measured at an unlisted temperature: a = 4.080 Å (Pramana, Journal of Physics 22, 329, 1984; COD 1522422). The relaxed volume is 0.6% smaller."], "notes_on_the_results": {"notes": ["Relaxed GdPd₃: space group Pm-3m, 4 atoms in the primitive cell, 16.88 Å³ per atom, 11.72 g/cm³", "Neighbours: Gd has 12 Pd at 2.88 Å [cuboctahedron]. Pd has 4 Gd at 2.88 Å and 8 Pd at 2.88 Å [cuboctahedron].", "Formation energy: −0.996 eV per atom, from ferromagnetic hcp Gd (space group P6_3/mmc) and fcc Pd (space group Fm-3m, ferromagnetic in the lowest state that our search found in HSEsol, unlike the real metal).", "Magnetism: undecided, since HSEsol can't rank its best parallel and opposed orders. The results here are for the one that is ferromagnetic, with a net moment of 7.08 μB per formula unit (μ₀M = 1.221 T). The moments within atomic spheres, whose radii are about 0.4 of each atom's shortest bond and so grow with it, are Gd 7.02 μB. r²SCAN searched the magnetic orders from four collinear starts, and its best with opposed spins was then relaxed in HSEsol too. In HSEsol that lies 7.2 meV per Gd above parallel spins, give or take 80 on these k-meshes, which is too little to rank them. In r²SCAN itself, the best order with opposed spins lies 0.5 meV per Gd below parallel spins.", "r²SCAN had relaxed the crystal to 17.42 Å³ per atom.", "Band gap (HSEsol): none, so it is a metal."]}, "run_times": {"this_calculation": ["r²SCAN single point, 10 runs (spin-polarised): from 4 s (4 atoms, 500 k-points, light settings) to 24 s (8 atoms, 648 k-points) on 4 vCPUs (AMD EPYC), summing to 1.7 min.", "r²SCAN single point (8 atoms, 1,728 k-points, spin-polarised): 31 s on 16 vCPUs (Intel Xeon).", "r²SCAN relaxation (4 atoms, 9×9×9 k-mesh, spin-polarised, 5 steps): 9 s on 4 vCPUs (AMD EPYC).", "r²SCAN relaxation (4 atoms, 3,456 k-points, spin-polarised, 5 steps): 8 s on 16 vCPUs (AMD EPYC).", "HSEsol single point, 2 runs (8 atoms, 250 k-points, spin-polarised): 4.1 to 4.9 min each on 32 vCPUs (Intel Xeon).", "HSEsol single point, 2 runs (4 atoms, 500 k-points, spin-polarised): 38 to 52 s each on 16 vCPUs.", "PBEsol+U single point, 4 runs (spin-polarised): from 3 s to 8 s (both of those: 8 atoms, 16 k-points) on 4 vCPUs (AMD EPYC), summing to 20 s.", "PBEsol+U search for the lowest filling of the orbitals, 2 runs (spin-polarised, light settings): 3 s (4 atoms, 32 k-points) and 6 s (8 atoms, 16 k-points) on 4 vCPUs (AMD EPYC).", "HSEsol relaxation (4 atoms, 500 k-points, spin-polarised, 5 steps): 3.4 min on 16 vCPUs (Intel Xeon).", "HSEsol relaxation (8 atoms, 250 k-points, spin-polarised, 5 steps): 15 min on 32 vCPUs (AMD EPYC).", "Together these used 14 vCPU-hours."]}}